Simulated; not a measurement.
{"formula": "C15H11NO4S", "space_group": "P-1", "property": "spin–orbit splittings at the band edges", "method": {"name": "r²SCAN with spin–orbit coupling", "program": "dft", "known_error": "In our tests on 11 semiconductors with no atom heavier than tellurium, r²SCAN's split-off energies were typically 5% under the measured ones (in Carrier and Wei, arXiv:cond-mat/0403409), while its gaps are usually too narrow, and its spin splittings have had only one test against measurement (Sakano et al., arXiv:1205.3005)."}, "notes": ["The bands, and so the gap, were made self-consistent with spin–orbit coupling, with no atom moved.", "The crystal has an inversion, which with time reversal keeps every level twofold, so no band's spins are split.", "Coordinates of k are in the reciprocal axes of the conventional cell.", "The remaining notes are on the crystal's structure and ground state.", "In a crystal of molecules, the gap in r²SCAN+rVV10 was typically 35 to 45% narrower than by G₀W₀ in our tests."], "values": {"r²SCAN_gap_without_the_coupling_eV": 2.9, "r²SCAN_gap_with_the_coupling_eV": 2.9, "valence_top_at": "near k = (0.58, −0.33, 0)", "conduction_bottom_at": "zone-boundary point k = (0, 0.5, −0.5)", "valence_spin_splitting_meV": 0, "valence_spin_splitting_coefficient_α_eV_Å": 0, "conduction_spin_splitting_meV": 0, "conduction_spin_splitting_coefficient_α_eV_Å": 0}, "structure": {"cell": {"a": 8.526, "b": 8.825, "c": 9.688, "alpha": 97, "beta": 115.42, "gamma": 104.34}, "sites": [["C", "2i", 0.0039, 0.2919, 0.2452], ["C", "2i", 0.0715, 0.3721, 0.16], ["C", "2i", 0.1173, 0.6667, 0.6975], ["C", "2i", 0.1374, 0.093, 0.2264], ["C", "2i", 0.154, 0.5215, 0.708], ["C", "2i", 0.1664, 0.9537, 0.2699], ["C", "2i", 0.1738, 0.3116, 0.0963], ["C", "2i", 0.2007, 0.7749, 0.6342], ["C", "2i", 0.2023, 0.1616, 0.1303], ["C", "2i", 0.2601, 0.8803, 0.2131], ["C", "2i", 0.2743, 0.4877, 0.6576], ["C", "2i", 0.2937, 0.0824, 0.0719], ["C", "2i", 0.3188, 0.7378, 0.583], ["C", "2i", 0.3223, 0.9437, 0.1128], ["C", "2i", 0.3572, 0.5943, 0.5948], ["H", "2i", 0.039, 0.4792, 0.1321], ["H", "2i", 0.091, 0.4351, 0.7553], ["H", "2i", 0.1119, 0.9062, 0.3442], ["H", "2i", 0.1724, 0.8875, 0.6261], ["H", "2i", 0.287, 0.7729, 0.2467], ["H", "2i", 0.3414, 0.1319, -0.0054], ["H", "2i", 0.3854, 0.8219, 0.5361], ["H", "2i", 0.3869, 0.344, 0.929], ["H", "2i", 0.3946, 0.8831, 0.0694], ["H", "2i", 0.4509, 0.567, 0.5562], ["H", "2i", 0.4189, 0.5765, 0.0885], ["O", "2i", 0.0392, 0.1578, 0.2808], ["O", "2i", 0.1589, 0.1779, 0.6344], ["O", "2i", 0.2332, 0.3818, 0.0145], ["O", "2i", 0.4355, 0.293, 0.6013], ["N", "2i", 0.4574, 0.3319, 0.8671], ["S", "2i", 0.3269, 0.3065, 0.6793]], "relaxed_in": "r²SCAN+rVV10", "starting_structure": "a measured one from the Crystallography Open Database"}, "ground_state": {"method": "r²SCAN+rVV10", "program": "dft", "energy_above_hull_meV_per_atom": 240, "magnetic_order": "none"}, "notes_on_the_results": {"notes": ["Without the coupling, neither edge is a threefold level that lies clear of the other bands, so no split-off energy is given.", "The remaining notes are on the crystal's structure and ground state.", "Its volume ends 6% smaller than in the measured structure from which it began. The calculation leaves out thermal and zero-point expansion."]}, "run_times": {"this_property": ["r²SCAN single point, 2 runs (64 atoms): 11 s (3×3×3 k-mesh) and 32 s (72 k-points) on 16 vCPUs (Intel Xeon).", "r²SCAN single point with band energies, 2 runs (64 atoms, 3×3×3 k-mesh): 28 s (bands at 38 k-points) and 55 s (bands at 77 k-points) on 16 vCPUs (Intel Xeon).", "r²SCAN+SOC single point with band energies (64 atoms, 3×3×3 k-mesh, with a search for the band edges over many further k-points): 36 s on 16 vCPUs (Intel Xeon).", "Together these used 43 vCPU-minutes."]}}